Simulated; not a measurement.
{"formula": "Ca3Np2PuN6", "space_group": "C2/m", "property": "magnetic ground state among collinear orders", "method": {"name": "r²SCAN", "program": "dft", "known_error": "On compounds of Ce, Yb and the actinides in our tests, it told rightly whether a magnet has a net moment or is an antiferromagnet in 29 of 41, and gave moments to 30 of 43 that have no magnetic order."}, "notes": ["The moments are spins alone, and a site's is that within a sphere whose radius is about 0.4 of its atom's shortest bond.", "A label such as N1 counts that element's sites, in the structure's order.", "The values with spin–orbit coupling rest on a further run, with no atom moved and the spins started along c. All the others leave it out. A small change in an actinide's spin doesn't show that the coupling matters little.", "The polarisation is averaged over about 0.1 eV.", "A partly filled 5f shell has several states in r²SCAN, and a calculation can end in one that is up to 0.1 eV per atom above the lowest, with another gap and another ranking of the magnetic orders. In our tests, r²SCAN's volumes for metals with moments on uranium, plutonium or americium ran from 6% too small to 15% too large.", "The moments on neptunium and plutonium are the spins alone, without the orbital moment, which opposes the spin and is usually as large or larger. The real moments on neptunium and plutonium, and their order, may be quite different, and in many such metals they vanish.", "r²SCAN can give a metal moments that are too large, or that the real one lacks, and can choose the wrong order."], "caution": "Some of these results are doubtful; see the notes after them.", "values": {"magnetic_order": "ferromagnetic", "kind_of_order_is_decided_in_this_method": true, "net_moment_μB_per_formula_unit": 10.0, "magnetisation_T": 0.64, "site_moments_μB": {"Np": 2.58, "Pu": 3.92, "N1": -0.15, "N2": -0.16, "N3": -0.15}, "spin_polarisation_at_fermi_level_percent": 100, "whole_band_gap_of_the_insulating_spin_eV": 2.2, "with_spin_orbit": {"sizes_of_spin_moments_μB": {"Np": 2.42, "Pu": 3.71, "N": 0.14}, "net_spin_moment_μB_per_formula_unit": 9.58}, "without_it_on_the_same_k_points": {"sizes_of_spin_moments_μB": {"Np": 2.58, "Pu": 3.92, "N": 0.15}, "net_spin_moment_μB_per_formula_unit": 10.0}, "list_of_orders": [{"order": "parallel spins", "energy_meV_per_magnetic_atom": 0}, {"order": "spins opposed in none of the Np–Pu pairs at 3.50 Å, none of the Np–Np pairs at 3.50 Å and all at 6.04 Å", "energy_meV_per_magnetic_atom": 3.7}, {"order": "spins opposed in none of the Np–Pu pairs at 3.50 Å, half of the Np–Np pairs at 3.50 Å and all at 6.04 Å", "energy_meV_per_magnetic_atom": 37}, {"order": "spins opposed in all of the Np–Pu pairs at 3.50 Å, half of the Np–Np pairs at 3.50 Å and all at 6.04 Å", "energy_meV_per_magnetic_atom": 91}, {"order": "Np opposed to Pu (spins opposed in all of the Np–Pu pairs at 3.50 Å, none of the Np–Np pairs at 3.50 Å and none at 6.04 Å)", "energy_meV_per_magnetic_atom": 113}]}, "structure": {"cell": {"a": 15.216, "b": 3.498, "c": 7.006, "beta": 103.14}, "sites": [["Ca", "2a", 0, 0, 0], ["Ca", "4i", 0.3335, 0, 0.6665], ["Np", "4i", 0.3336, 0, 0.1668], ["Pu", "2c", 0, 0, 0.5], ["N", "4i", 0.1613, 0, 0.6034], ["N", "4i", 0.1743, 0, 0.0663], ["N", "4i", 0.4904, 0, 0.2605]], "relaxed_in": "r²SCAN", "starting_structure": "a calculated one from the Alexandria database"}, "ground_state": {"method": "r²SCAN", "program": "dft", "energy_above_hull_meV_per_atom": 0}, "notes_on_the_results": {"notes": ["By their coarse meshes of k-points, the list's energies can be several meV off.", "This is the lowest state found from 14 collinear starts. The list's distances and energies, per Np or Pu atom, are from rougher runs with fewer k-points, on the structure relaxed from parallel spins. With the full k-points, and relaxed only where that promised a gain, the best other state lies 4.3 meV per Np or Pu atom higher. The list leaves out further states, from +39 up.", "It is a half-metal, with its gap in the minority spin. DFT can miss strong correlation in the 5f bands of neptunium and plutonium, so the real states at the Fermi level may be quite different.", "Spin–orbit coupling takes the ground state's density of states at the Fermi level from 0.31 to 0.42 per eV per atom."]}}